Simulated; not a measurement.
{"step": "Ti(CH3C(CH3)O)* → Ti* + CH3C(CH3)O*", "face": "C54-TiSi₂(111)", "about": "Part of a network of reactions for the thermal atomic layer deposition of TiSi2 on itself. The slab was cut from the crystal at rev-vdW-DF2's lattice (a = 4.805, b = 8.267, c = 8.541 Å), and is 6.9 Å thick, with its lowest 42% of atoms held and Si outermost. In rev-vdW-DF2 it had the lowest surface energy of 26 endings of 9 low-index faces that aren't polar, each in its smallest cell, at chemical potentials midway between those of the film's equilibria with its two neighbouring solids. In rev-vdW-DF2's tests of this slab with Cl, CO and an adatom, a finer k-mesh than the energies' moved an energy of adsorption by up to 0.01 eV (1.1%), a wider cell (where the site was the same) by 0.006 eV (0.5%), and more held layers by 0.04 eV (3.5%), where the percentages are of those energies' mean size. The film is taken to be this form of the crystal, though it may grow in another, or be amorphous.", "method": "Plane-wave PAW DFT in our DFT code. rev-vdW-DF2 made the structures and vibrations, from starts that learned potentials proposed, and r²SCAN+rVV10, optB88-vdW and RPBE are single points on those structures. optB88-vdW is close kin to rev-vdW-DF2, so their agreement shows little, and RPBE has no dispersion, so it binds large fragments too weakly. A star marks what is adsorbed. Each fragment is alone in its cell on a clean face, where a film that grows is crowded and rough. Energies are electronic, with no zero-point energy unless they say so. The slab is Ti24Si48, with its lowest 30 atoms held, in a cell of 1.36 nm² by 25 Å, with a dipole correction. Its k-mesh is 2×2 shifted for structures and 3×3 for energies, which are extrapolated from a Gaussian smearing of 0.2 eV. Each energy had a search for lower electronic states. rev-vdW-DF2's also tested for a magnet, and the other methods have spin only where it found one. Wavenumbers are with the slab held still, so by the reduced mass the stretch of a bond to one of its atoms is too low, by up to about half where that atom is much the lighter. Reactants and products are each at their lowest found, and apart, from runs that aren't among those timed here. Atoms count as bonded within 1.22 times the sum of their covalent radii plus 0.1 Å, and hollows of different stacking aren't told apart.", "search": "The learned potential PET-MAD began 18 scans and 40 guesses with the bonds half made, and refined the lowest, which it also tried at 24 other places. Another learned potential climbed from 32 copies of the lowest tops. DFT tried 3 of the lowest paths, and a lower one may exist. Moves between sites and conformers are taken to be faster than the step. One calculator jumped between all these structures, which is the likely cause of any warning on its trajectory's energy.", "known_errors": ["Against 15 barriers of small molecules on Ru, Rh, Ir and NiAl, derived from measurements (three are those of functionals that match molecular beams, one of them RPBE), the mean absolute error was 0.41 eV (46% of the mean size) in rev-vdW-DF2, 0.50 (55%) in r²SCAN+rVV10, 0.35 (39%) in optB88-vdW and 0.16 (18%) in RPBE. On average rev-vdW-DF2 put the 7 from the gas 0.56 eV (77%) too low, the 5 splittings on the surface 0.29 eV (31%) too low and the 3 recombinations 0.28 eV (22%) too high. In rev-vdW-DF2, 29 differences between them of over 0.2 eV (0.87 on average) were 58% off, and 86% had the right sign. So rev-vdW-DF2 missed our pass mark (0.2 eV and 25%, with differences under 50% off and 85% right in sign). RPBE met it. Trends between faces are barely tested. No measured case had a halogen, a precursor or a large ligand, or was on Mo or a silicide.", "In all 26 whole reactions that were checked against tabulated enthalpies (of metal halides, carbonyls and RuO₄), all four methods put the way from the gaseous precursor to the film too far uphill, by a mean 1.6 to 1.9 eV a molecule (47% to 57% of the mean size). Their spread doesn't show this error, and how it's shared among the steps is unknown.", "A random 162 steps were searched again on PET-MAD alone, about three times as hard and from another seed. In rev-vdW-DF2 its top was over 0.1 eV lower (about 14% of a typical barrier) in 24, and that much higher in 11. Only 10 of the lower ones were converged saddles that lead to the products, and those were at most 0.5 eV lower.", "As a test of the program alone, VASP made r²SCAN+rVV10 single points on the same structures for 1099 steps of smaller fragments without spin. Its barriers differed from our DFT code's by a mean 0.004 eV (0.6% of their mean size), and by at most 0.03."], "outcome": "The top is a saddle that was converged on DFT's forces, with a negative curvature along its mode. DFT relaxations from its two sides gave the structures before and after it. Those could stop at 0.05 eV/Å, so either may be a shelf and no true minimum.", "top_above_the_reactants_eV": {"rev-vdW-DF2": 1.49, "r²SCAN+rVV10": 1.58, "optB88-vdW": 1.5, "RPBE": 1.6, "range": "0.11 eV, 7% of their mean size (0.09 eV without RPBE)"}, "reaction_energy_eV": {"rev-vdW-DF2": 0.83, "r²SCAN+rVV10": 0.79, "optB88-vdW": 0.82, "RPBE": 1.1, "range": "0.31 eV, 35% of their mean size (0.04 eV without RPBE)", "signs": "agree"}, "rates": {"about": "By transition-state theory, at kT/h over the highest in free energy of the top and the two sides, with no tunnelling, diffusion or count of equivalent paths. Where two fragments meet, a constant is per site, and is to be multiplied by both coverages. The adsorbate's atoms vibrate harmonically on a rigid slab, with imaginary modes and those under 50 cm⁻¹ raised to that, which understates the entropy of what is loosely bound.", "°C": [200, 300, 400], "forward": {"rev-vdW-DF2_zero_point_change_to_the_top_eV": -0.03, "rev-vdW-DF2_prefactor_over_the_top_at_300_°C_per_s": "1.3e+12", "log10_rate_constant_per_s": {"rev-vdW-DF2": [-3.5, -0.8, 1.2], "r²SCAN+rVV10": [-4.5, -1.6, 0.5], "optB88-vdW": [-3.6, -0.8, 1.1], "RPBE": [-4.7, -1.7, 0.3], "range": [1.2, 0.9, 0.9], "range_without_RPBE": [1.0, 0.8, 0.7]}}, "backward": {"rev-vdW-DF2_zero_point_change_to_the_top_eV": -0.02, "rev-vdW-DF2_prefactor_over_the_top_at_300_°C_per_s": "6.5e+12", "log10_rate_constant_per_s": {"rev-vdW-DF2": [6.0, 7.2, 8.1], "r²SCAN+rVV10": [4.5, 6.0, 7.0], "optB88-vdW": [5.8, 7.0, 7.9], "RPBE": [7.7, 8.6, 9.3], "range": [3.2, 2.6, 2.3], "range_without_RPBE": [1.5, 1.2, 1.1]}}}, "in_rev-vdW-DF2": {"apart": {"Ti(CH3C(CH3)O)*": "Ti to 4 Si and 2 Ti; C to 1 Si", "Ti*": "Ti to 4 Si and 2 Ti", "CH3C(CH3)O*": "C to 1 Si; O to 1 Si and 1 Ti"}, "along_the_path": {"before": {"eV_against_the_top_on_the_structures_mesh": -1.44, "parting_Ti1–O11_Å": 1.83, "bonded": "Ti to 4 Si and 2 Ti; C to 1 Si"}, "top": {"eV_against_the_top_on_the_structures_mesh": 0.0, "parting_Ti1–O11_Å": 2.98, "bonded": "Ti to 4 Si and 2 Ti; C to 1 Si; O to 1 Si"}, "after": {"eV_against_the_top_on_the_structures_mesh": -0.01, "parting_Ti1–O11_Å": 3.37, "bonded": "Ti to 4 Si and 2 Ti; C to 1 Si and 1 Ti; O to 1 Si"}}, "at_the_top": {"bonds_to_the_slab_Å": {"Ti1–Si(s)": [2.56, 2.57, 2.58, 2.65], "Ti1–Ti(s)": [2.59, 3.15], "C6–Si(s)": [2.14], "O11–Si(s)": [1.71]}, "own_bonds_Å": {"C2–C6": 1.51, "C6–C7": 1.51, "C6–O11": 1.45}, "bader_charge_e": -0.11, "bader_charges_e": {"Ti1": 0.99, "C2": 0.03, "C6": 0.11, "C7": 0.02, "O11": -1.28}, "work_function_eV": {"clean": 4.68, "with_it": 4.38}, "d_band_centre_of_the_bonded_atoms_when_clean_eV": 1.08, "largest_move_of_a_slab_atom_Å": 0.37, "wavenumbers_cm-1": "17i 69 106 180 184 204 210 214 260 282 344 381 438 605 737 910 913 958 1036 1136 1181 1339 1349 1400 1414 1420 1432 2885 2893 2965 2977 3013 3018", "structure_Å": "Ti1 0.00 0.00 0.59; C2 1.29 -4.76 2.43; H3 0.84 -5.75 2.25; H4 2.30 -4.75 2.01; H5 1.37 -4.61 3.52; C6 0.42 -3.67 1.86; C7 -0.96 -3.59 2.46; H8 -1.45 -4.57 2.47; H9 -1.61 -2.88 1.93; H10 -0.85 -3.24 3.50; O11 1.09 -2.39 2.02; Ti(s) -0.25 0.22 -1.98; Ti(s) 2.66 -0.58 -0.98; Si(s) -1.11 -1.98 -0.64; Si(s) 1.56 1.72 -0.50; Si(s) 1.14 -2.38 0.30; Si(s) -1.97 1.56 0.09"}}, "run_times": ["a search for a fragment's poses with the learned potential PET-MAD (83 atoms): 526 s on 16 vCPUs (AMD EPYC).", "a search for a step's saddles with the learned potential PET-MAD (83 atoms): 1,393 s on 16 vCPUs (AMD EPYC).", "rev-vdW-DF2 search for a saddle and its ends in our DFT code, with the learned potential PET-MAD choosing the steps, 2 runs (83 atoms): 556 to 822 s each on 16 vCPUs (Intel Xeon).", "rev-vdW-DF2 relaxation of a slab in our DFT code (72 atoms): 25 s on 16 vCPUs (AMD EPYC).", "rev-vdW-DF2 single point on a slab in our DFT code, with a search for lower electronic states, 3 runs (72 to 83 atoms): 14 to 272 s each on 16 vCPUs (AMD EPYC).", "r²SCAN+rVV10 single point on a slab in our DFT code, with a search for lower electronic states, 2 runs (72 to 83 atoms): 85 to 304 s each on 16 vCPUs (AMD EPYC).", "optB88-vdW single point on a slab in our DFT code, with a search for lower electronic states, 2 runs (72 to 83 atoms): 27 to 40 s each on 16 vCPUs (AMD EPYC).", "RPBE single point on a slab in our DFT code, with a search for lower electronic states, 2 runs (72 to 83 atoms): 19 to 37 s each on 16 vCPUs (AMD EPYC).", "searches for saddles and their ends with a learned potential, and not DFT (83 atoms): 35 s on one shared H100.", "rev-vdW-DF2 force constants of an adsorbate by finite differences in our DFT code, 2 runs (83 atoms): 426 to 860 s each on 16 vCPUs (AMD EPYC, Intel Xeon)."]}